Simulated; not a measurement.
{"formula": "Ca3Zn2Ga", "space_group": "P4/mmm", "property": "relaxed structure and formation energy", "method": {"name": "r²SCAN", "program": "dft", "known_error": "On alloys and other crystals with few anions or none in our tests, it missed measured formation enthalpies by 0.05 eV per atom and volumes by 1.5% on average. Its competing phases and elements may have used any of our builds. Put on one zero, their energies agreed within 0.13 meV per atom in nine of ten, but about one magnetic run in fifty ended in another state."}, "notes": ["A learned potential took the relaxation's first steps, and DFT finished it. No distortion of lower symmetry was looked for, except any that an order of spins or orbitals brings, so the crystal may be unstable against one.", "The hull is built from a list of measured and predicted phases of these elements, in the same method. Most of those were relaxed by a learned potential and then loosely by DFT, which in a few left the potential's cell as it was.", "The states at the Fermi level are averaged over about 0.1 eV.", "A label such as Ca1 counts that element's sites, in the structure's order.", "The formation energy is relative to fcc Ca, hcp Zn and α-Ga."], "caution": "Some of these results are doubtful; see the notes after them.", "structure": {"cell": {"a": 3.655, "c": 10.944}, "sites": [["Ca", "1a", 0, 0, 0], ["Ca", "2g", 0, 0, 0.3335], ["Zn", "2h", 0.5, 0.5, 0.1689], ["Ga", "1d", 0.5, 0.5, 0.5]], "relaxed_in": "r²SCAN", "before_relaxation": {"source": "a calculated one from the Alexandria database", "space_group": "P4/mmm", "cell": {"a": 3.696, "c": 10.901}, "sites": [["Ca", "1a", 0, 0, 0], ["Ca", "2g", 0, 0, 0.3348], ["Zn", "2h", 0.5, 0.5, 0.1709], ["Ga", "1d", 0.5, 0.5, 0.5]]}}, "values": {"formation_energy_eV_per_atom": -0.317, "energy_above_hull_meV_per_atom": 45, "cohesive_energy_eV_per_atom": 2.32, "band_gap_eV": 0.0, "states_at_fermi_level_per_eV_per_atom": 0.48, "unenhanced_sommerfeld_coefficient_mJ_per_K2_per_mol_of_atoms": 1.13, "density_g_per_cm3": 3.64, "volume_Å3_per_atom": 24.36, "magnetic_order": "none", "dimensions_of_bonding": 3, "is_polar": false, "nearest_neighbours_Å": {"Ca–Zn": 3.15, "Ca–Ga": 3.16}, "neighbours": {"Ca1": "8 Zn at 3.18 Å and 6 Ca at 3.65 Å", "Ca2": "4 Zn at 3.15 Å, 4 Ga at 3.16 Å and 6 Ca at 3.65 Å", "Zn": "8 Ca (4 at 3.15 and 4 at 3.18 Å)", "Ga": "8 Ca at 3.16 Å"}, "shortest_distances_of_other_pairs_Å": {"Zn–Ga": 3.62, "Zn–Zn": 3.65, "Ga–Ga": 3.65}, "lowest_mixture_of_other_formulas": [{"formula": "CaZn2", "space_group": "Imma", "share_of_atoms": 0.5, "formation_energy_eV_per_atom": -0.318, "structure_is_from": "the Materials Project"}, {"formula": "Ca28Ga11", "space_group": "Imm2", "share_of_atoms": 0.361, "formation_energy_eV_per_atom": -0.362, "structure_is_from": "the Materials Project"}, {"formula": "Ca8Ga7", "space_group": "P2_13", "share_of_atoms": 0.139, "formation_energy_eV_per_atom": -0.519, "structure_is_by_analogy": true}], "energy_above_that_mixture_meV_per_atom": 45}, "notes_on_the_results": {"notes": ["Another structure of this formula, one from Alexandria in space group P-3m1, lies 11 meV per atom below the crystal. That structure has a formation energy of −0.328 eV per atom and 24.3 Å³ per atom, and is listed with 12 atoms in its primitive cell. On its own mesh of k-points, that structure's gap is zero in r²SCAN.", "No lower state came from starting with parallel or opposed spins."]}, "run_times": {"relaxation_and_ground_state": ["The learned potential PET-MAD, first guess at the structure, which DFT may not use (6 atoms): 10 s on 4 vCPUs (AMD EPYC).", "r²SCAN single point, 11 runs: from 9 s (6 atoms, 256 k-points, light settings) to 21 s (12 atoms, 128 k-points, spin-polarised, light settings) on 4 vCPUs (AMD EPYC), summing to 2.8 min.", "r²SCAN relaxation (6 atoms, 256 k-points, 4 steps): 14 s on 4 vCPUs (AMD EPYC).", "r²SCAN relaxation (6 atoms, 588 k-points, 4 steps): 10 s on 16 vCPUs (AMD EPYC).", "r²SCAN single point with band energies (6 atoms, 324 k-points, bands at 156 k-points): 16 s on 4 vCPUs (AMD EPYC).", "Together these used 17 vCPU-minutes."]}}